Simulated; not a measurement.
{"property": "migration barrier of a dopant or an impurity", "host": "MgO", "host_structure": "rock-salt", "guest": "C", "defect": "interstitial C", "charge": 4, "unpaired_electrons": 0, "choice_of_charge": "A rough first look in r²SCAN tried the charges +4, +2, 0 and −2. This one was taken as the lowest of those over part of the gap. It needn't be the stable one at a given Fermi level.", "definition": "The highest point of the lowest path that was found on which the guest can travel without end in at least one direction, counted from the defect's lowest form (a form is a relaxed local minimum), at a fixed charge and spin. As for diffusion in equilibrium, the path needn't pass through that form, though a guest that starts there has to get out of it first. The guest may take a host atom's site while that atom stays beside it (within 3.3 Å for the lowest form, unless the path has a lower one, and about 4.7 Å on the way, or 0.3 Å more in the larger cell). It leaves out the energy to form the defect, and any trapping at others.", "method": "Plane-wave PAW DFT in our DFT code, on the host's r²SCAN lattice, with the supercell fixed and all atoms free. Forms were relaxed from many starts and joined by climbing-image elastic bands, in r²SCAN at 420 eV, in 128 sites with one mean-value k-point. The search then went on from its low forms and hops in 250 sites with the Γ point. In all it took 36 relaxations and 14 bands in r²SCAN. r²SCAN's barrier is from single points on the deciding structures, at 520 eV with one mean-value k-point. HSE06's adds to each of those the change from r²SCAN to HSE06 in the 128-site cell, where both relaxed the forms and the bands. HSE06 had no search of its own. The barrier has no spin polarisation. Single points at 420 eV, with the searches' k-points, then tested the lowest form and the highest saddle against r²SCAN's triplet and, if that lay under 2.5 eV above, against a start with opposite spins. Warnings about magnetism can come from those. A charged cell has a uniform background, and no correction, which would nearly cancel in a barrier. There is no zero-point, thermal, spin–orbit or added dispersion term.", "known_errors": "Against measured barriers of interstitials, r²SCAN missed 13 in covalent semiconductors, mostly silicon, by 0.11 eV on average (at worst 0.75 too low); 5 of H, Li and He in TiO₂, SnO₂ and In₂O₃ by 0.42 eV on average (at worst 1.15 too low); and 10 loosely measured ones, most in nitrides, by 0.43 eV on average (at worst 1.15 too low). HSE06 did about as well. None was of a halogen or in HfO₂, ZrO₂ or Al₂O₃, and a measured barrier can include trapping or be along a harder direction. The search can miss a lower form or path. A second one, with other random starts and twice the effort, moved 3 of 97 barriers by over 0.1 eV. VASP, on the same structures, came within 0.02 eV of 18 r²SCAN barriers of closed-shell defects in hosts with a gap, on average, and 0.11 at worst.", "migration_barrier_eV": {"r2SCAN": 2.61, "HSE06": 2.69}, "r2SCAN_barrier_is_for_travel": "in all three dimensions", "directions": {"about": "These are r²SCAN's as relaxed, and those by extent count from form A. Directions and planes are in the conventional cell, and stand for their equivalents, which together may span more dimensions than one path does. All but the lowest had a lighter search, and so are upper bounds.", "r2SCAN_barriers_by_extent_of_travel_eV": {"in all three dimensions": 2.61}}, "path": {"about": "Structures and energies here are r²SCAN's as relaxed, before the final single points, and energies count from form A. A letter stands for all of a form's copies by symmetry, and a hop may be taken either way. Up to five of the lowest forms are listed, with those on the path. Other atoms than those named may lie well off their sites.", "forms": {"A": {"r2SCAN_energy_eV": 0.0, "is": "C between the sites. Nearest to the guest are 4 O at 1.41 Å."}, "B": {"r2SCAN_energy_eV": 5.27, "is": "C 0.6 Å from a site of O. Nearest to the guest are 1 O at 1.15 Å and 1 Mg at 1.91 Å."}}, "hops": [{"hop": 1, "between": ["A", "A"], "largest_moves": "C by 2.1 Å", "r2SCAN_energies_along_it_eV": [0.0, 0.71, 1.55, 2.61, 2.56, 2.04, 1.16, 0.58, 0.0], "is_the_highest": true}], "a_sequence_of_hops_that_repeats": [1], "at_the_highest_saddle": "Nearest to the guest are 3 O at 1.34 to 1.38 Å and 1 O at 1.77 Å."}, "r2SCAN_as_relaxed_by_sites_in_the_supercell_eV": {"128": 2.72, "250": 2.61, "128, for the larger cell's form and saddle": 2.72}, "structures": {"about": "The cells are the host's r²SCAN ones. The atoms are those within 4.5 Å of the guest, in Å from it, as r²SCAN relaxed them. The saddle needn't lie beside the lowest form.", "space_group": "Fm-3m (225)", "conventional_cell_ang": [[4.204, 0.0, 0.0], [0.0, 4.204, 0.0], [0.0, 0.0, 4.204]], "supercell_ang": [[0.0, 10.511, 10.511], [10.511, 0.0, 10.511], [10.511, 10.511, 0.0]], "lowest_form": ["C 0.00 0.00 0.00", "O 0.81 -0.81 0.81", "O -0.81 0.81 0.81", "O -0.81 -0.81 -0.81", "O 0.81 0.81 -0.81", "Mg 1.28 1.28 1.28", "Mg 1.28 -1.28 -1.28", "Mg -1.28 -1.28 1.28", "Mg -1.28 1.28 -1.28", "O 1.04 1.04 3.18", "O -1.04 -1.04 3.18", "O 1.04 3.18 1.04", "O -3.18 -1.04 1.04", "O 3.18 1.04 1.04", "O 1.04 -3.18 -1.04", "O 3.18 -1.04 -1.04", "O -1.04 -3.18 1.04", "O 1.04 -1.04 -3.18", "O -3.18 1.04 -1.04", "O -1.04 3.18 -1.04", "O -1.04 1.04 -3.18", "Mg 1.05 -1.05 3.29", "Mg -1.05 1.05 3.29", "Mg 1.05 -3.29 1.05", "Mg -1.05 3.29 1.05", "Mg 3.29 -1.05 1.05", "Mg -1.05 -3.29 -1.05", "Mg 1.05 3.29 -1.05", "Mg -3.29 1.05 1.05", "Mg 3.29 1.05 -1.05", "Mg -3.29 -1.05 -1.05", "Mg -1.05 -1.05 -3.29", "Mg 1.05 1.05 -3.29"], "highest_saddle": ["C 0.00 0.00 0.00", "O -0.10 -1.28 -0.39", "O -0.10 0.39 1.28", "O 1.14 0.56 -0.56", "O -1.58 0.57 -0.57", "Mg -0.27 1.50 -1.50", "Mg -0.13 -1.63 1.63", "Mg 2.06 -1.50 -0.71", "Mg 2.06 0.71 1.50", "Mg -2.25 -1.45 -0.69", "Mg -2.25 0.69 1.45", "O 1.99 -1.39 1.39", "O -2.21 -1.41 1.41", "O -0.10 0.66 -3.11", "O -0.10 3.11 -0.66", "Mg -0.10 -1.39 -3.00", "Mg -0.10 3.00 1.39", "O 1.95 -1.34 -2.78", "O 1.95 2.78 1.34", "Mg 1.98 0.70 -3.03", "Mg 1.98 3.04 -0.70", "Mg -0.11 -3.62 -0.71", "Mg -0.11 0.71 3.62", "O -2.16 -1.36 -2.80", "O -2.16 2.80 1.36", "O -0.10 -3.55 1.39", "O -0.10 -1.39 3.55", "Mg -2.22 0.67 -3.03", "Mg -2.22 3.03 -0.67", "O 1.97 -3.48 -0.72", "O 1.97 0.72 3.48", "O -2.17 -3.47 -0.72", "O -2.17 0.72 3.47", "Mg 2.03 -3.52 1.40", "Mg 2.03 -1.40 3.52", "O 4.05 -1.32 -0.73", "O 4.05 0.73 1.32", "O 1.89 2.77 -2.77", "O -2.04 2.73 -2.73", "Mg 4.27 0.74 -0.74", "Mg -2.24 -3.53 1.40", "Mg -2.24 -1.40 3.53", "O -0.10 -3.43 -2.79", "O -0.10 2.79 3.44", "Mg -0.07 3.14 -3.14"]}, "warnings_in_any_run_including_those_set_aside": {"cutoff_below_recommended": "The cutoff of 420 eV is below the recommended 500 eV.", "lost_moment": "An atom or the cell lost its initial magnetic moment."}, "run_times": ["a first look at one charge, with several r²SCAN relaxations side by side, in our DFT code (129 atoms): 289 s on 16 vCPUs (Intel Xeon).", "a stretch of the search, which is many r²SCAN relaxations and elastic bands, in our DFT code, 2 runs (129 to 251 atoms): 834 to 3,111 s each on 16 vCPUs (AMD EPYC).", "r²SCAN single point, in our DFT code, 2 runs (129 atoms): 23 to 32 s each on 16 vCPUs (AMD EPYC).", "r²SCAN single point, at the higher cutoff and on the finer mesh, in our DFT code, 2 runs (251 atoms): 42 to 49 s each on 16 vCPUs (AMD EPYC).", "relaxations in r²SCAN and then in HSE06, in our DFT code (129 atoms): 96 s on 16 vCPUs (AMD EPYC).", "elastic bands in r²SCAN and then in HSE06, with their ends' relaxations, in our DFT code (129 atoms): 581 s on 16 vCPUs (AMD EPYC).", "HSE06 single point, in our DFT code (129 atoms): 78 s on 16 vCPUs (AMD EPYC).", "r²SCAN single points that test a closed shell against spin-polarised states, in our DFT code, 3 runs (129 to 251 atoms): 42 to 120 s each on 16 vCPUs (AMD EPYC)."]}